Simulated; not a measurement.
{"formula": "C13H10O4", "space_group": "P-1", "property": "Bader charges", "method": {"name": "r²SCAN+rVV10, with Bader's analysis of the density", "program": "our DFT code", "known_error": "In our tests on over 100 crystals, our DFT code's and VASP's mean charges of an element differed by 0.01 e in the median, and by about 0.3 e at most, in perchlorates, where our DFT code's match a calculation with all the electrons."}, "notes": ["Sites are numbered by element in the order of the structure's list, and are given only where an element's atoms differ by 0.05 e or more.", "A Bader charge is not an oxidation state: in a salt it's usually smaller, and in an alloy it also counts how the atoms share the space.", "Our own script averages the atoms' charges, and gives any maximum of the density on a bond between two like atoms of a non-metal or metalloid to those atoms.", "The remaining notes are on the crystal's structure and ground state.", "In a crystal of molecules, the gap in r²SCAN+rVV10 was typically 35 to 45% narrower than by G₀W₀ in our tests."], "caution": "The crystal's structure or ground state is in some doubt; see the notes after the results.", "values": {"mean_charges_e": {"C": 0.26, "H": 0.15, "O": -1.2}, "charges_of_unlike_sites_e": {"C1": 0.0, "C2": 0.47, "C3": 0.01, "C4": 0.63, "C5": 0.86, "C6": -0.02, "C7": 1.54, "C8": -0.05, "C9": -0.01, "C10": 0.03, "C11": -0.06, "C12": -0.02, "C13": -0.02, "H1": 0.09, "H2": 0.12, "H3": 0.65, "H4": 0.05, "H5": 0.11, "H6": 0.16, "H7": 0.09, "H8": 0.03, "H9": 0.1, "H10": 0.06, "O1": -1.21, "O2": -1.17, "O3": -1.21, "O4": -1.22}, "mean_basin_volumes_Å3": {"C": 9.7, "H": 5.8, "O": 16.4}}, "structure": {"cell": {"a": 6.589, "b": 9.049, "c": 9.726, "alpha": 83.15, "beta": 68.56, "gamma": 69.08}, "sites": [["C", "2i", -0.0665, 0.2749, 0.4987], ["C", "2i", -0.0317, 0.3748, 0.3791], ["C", "2i", 0.013, 0.5901, 0.1481], ["C", "2i", 0.0359, 0.7085, 0.0327], ["C", "2i", 0.0893, 0.0914, 0.1368], ["C", "2i", 0.131, 0.2075, 0.0282], ["C", "2i", 0.2049, 0.44, 0.7805], ["C", "2i", 0.1179, 0.1944, 0.5467], ["C", "2i", 0.1979, 0.5088, 0.192], ["C", "2i", 0.1819, 0.3979, 0.3077], ["C", "2i", 0.2745, 0.9952, 0.1973], ["C", "2i", 0.3339, 0.214, 0.4764], ["C", "2i", 0.3656, 0.3152, 0.3589], ["H", "2i", 0.2367, 0.735, 0.4457], ["H", "2i", 0.0954, 0.1159, 0.6404], ["H", "2i", 0.2204, 0.8207, 0.9084], ["H", "2i", 0.2061, 1.0077, 0.3175], ["H", "2i", 0.2929, 0.2289, -0.0086], ["H", "2i", 0.3599, 0.5314, 0.1396], ["H", "2i", 0.3232, 0.8704, 0.1714], ["H", "2i", 0.4281, 0.0302, 0.1536], ["H", "2i", 0.4709, 0.6649, 0.6939], ["H", "2i", 0.5244, 0.8501, 0.4843], ["O", "2i", 0.101, 0.934, 0.8172], ["O", "2i", 0.2137, 0.547, 0.6664], ["O", "2i", 0.2364, 0.7332, 0.9867], ["O", "2i", 0.382, 0.3817, 0.8081]], "relaxed_in": "r²SCAN+rVV10", "starting_structure": "a measured one from the Crystallography Open Database"}, "ground_state": {"method": "r²SCAN+rVV10", "program": "our DFT code", "energy_above_hull_meV_per_atom": 221, "magnetic_order": "none"}, "notes_on_the_results": {"notes": ["The remaining notes are on the crystal's structure and ground state.", "The crystal's relaxation moved far from the starting structure.", "Its volume ends 7% smaller than in the measured structure from which it began. The calculation leaves out thermal and zero-point expansion."]}, "run_times": {"this_property": ["Our DFT code, r²SCAN+rVV10 single point with Bader charges (54 atoms, 90 k-points): 28 s on 16 vCPUs (AMD EPYC)."]}}